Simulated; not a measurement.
{"formula": "TaWCrMn", "space_group": "F-43m", "property": "optical response and colour of a metal", "method": {"name": "r²SCAN", "program": "dft", "known_error": "In our tests on 21 metals, its reflectance near 633 nm missed the measured one by 4 percentage points in the median, but by 19 to 28 in copper, TiN and AuAl₂, and in an earlier test by 38 in VN."}, "notes": ["The spectrum is that of independent particles, without local fields or spin–orbit coupling. The free electrons' damping isn't calculated, but taken as 0.1 eV. The transitions between bands are smeared by 0.1 eV, and their lifetimes, which would smooth peaks and dips, are left out.", "A reflectance is a flat surface's at normal incidence, and the colour is that of its mirror reflection in daylight. They and ε are means over polarisations. The film is free-standing and has that mean ε, and the sunlight is AM1.5G. The sphere is far smaller than the wavelength, and a value for a range is a mean over photon energy.", "The lowest plasmon is taken as the first energy at which ε₁ rises through zero with an ε₂ under 2, or under 5 if that zero is sharp. The strongest peak of energy loss can lie far higher. Over 8 eV ε₁ often grazes zero, so the plasmon can be many eV wide, and another zero could have counted. Its energy hasn't been tested against measurement.", "The remaining notes are on the crystal's structure and ground state.", "r²SCAN puts the magnetic metals Cr, Fe and Co too low in energy beside many of their compounds, so one that has been made can seem unstable, most of all where that element is among its competing phases."], "structure": {"cell": {"a": 6.052}, "sites": [["Ta", "4a", 0, 0, 0], ["W", "4b", 0.5, 0.5, 0.5], ["Cr", "4c", 0.25, 0.25, 0.25], ["Mn", "4d", 0.75, 0.75, 0.75]], "relaxed_in": "r²SCAN", "starting_structure": "a calculated one from the Alexandria database"}, "values": {"unscreened_plasma_energy_of_free_electrons_eV": 3.54, "lowest_plasmon_eV": 23.88, "interband_onset_eV": null, "reflectance_percent": {"450 nm": 61, "550 nm": 62, "633 nm": 65, "650 nm": 65}, "permittivity_at_633_nm": {"ε1": 4.0, "ε2": 45}, "interband_ε2": {"0.5 eV": 68, "0.75 eV": 29, "1 eV": 29, "1.25 eV": 43, "1.5 eV": 47, "2 eV": 44, "3 eV": 25, "5 eV": 17}, "colour_CIELAB": {"L*": 83, "a*": 2, "b*": 2, "C*": 2}, "sunlight_absorbed_by_an_opaque_piece_percent": 38, "daylight_through_a_10_nm_film_percent": 11, "absorption_of_a_small_sphere_in_water_um2_per_um3": {"400 to 700 nm": 8.0, "700 to 1350 nm": 2.1}, "mean_interband_ε2_from_800_to_2500_nm": 39}, "ground_state": {"method": "r²SCAN", "program": "dft", "energy_above_hull_meV_per_atom": 129, "magnetic_order": "none"}, "notes_on_the_results": {"notes": ["The mean ε₁ first rises through zero at 0.40 eV, but with an ε₂ of 85 that is too damped to count as a plasmon. The lowest zero that is sharp, or has little loss, is the plasmon at 23.88 eV.", "Up to 8 eV, the mean ε₂ of the transitions between bands has a local peak of 57 at 1.7 eV. It is already over 1 at 0.3 eV, the lowest energy that is looked at, so no onset is given. A clear window, in which it stays under 1 just above the plasmon, is looked for only where the plasmon lies under 5 eV.", "The absorption of a small sphere of it in water has no strong, clear peak between 0.5 and 5 eV, but rises to 31 μm² per μm³ by 5 eV. The sphere's plasmon needs ε₁ near −3.5 and a small ε₂.", "The remaining notes are on the crystal's structure and ground state.", "Spin–orbit coupling takes the ground state's density of states at the Fermi level from 0.30 to 0.16 per eV per atom."]}, "run_times": {"this_property": ["r²SCAN single point with independent-particle optics (4 atoms, 10×10×10 k-mesh, 67 bands, k·p interpolation between the k-points): 27 s on 4 vCPUs (AMD EPYC)."]}}